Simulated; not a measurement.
{"formula": "MgSn2O3", "space_group": "Pnma", "property": "effective masses", "method": {"name": "r²SCAN without spin–orbit coupling or phonons, as the bare bands' conductivity masses, averaged over each edge's carriers at 300 K", "program": "The DFT code and BoltzTraP2 26.3.1", "known_error": "In our tests against HSE06 with spin–orbit coupling, r²SCAN's mean masses were 8% off for the electrons of 12 semiconductors and 13% off for the holes of nine, which were mostly too light."}, "notes": ["A carrier's mass is the harmonic mean over directions.", "The distance to the next band is the least at one k-point, among the states within 0.1 eV of the edge.", "Coordinates of k are in the reciprocal axes of the conventional cell.", "The remaining notes are on the crystal's structure and ground state.", "The gap in r²SCAN is typically 20 to 30% too narrow, by our tests."], "values": {"electron_mass_mₑ": 0.39, "electron_masses_by_direction_mₑ": {"along c": 0.25, "along b": 0.49, "along a": 0.65}, "electron_density_of_states_mass_mₑ": 0.67, "effective_density_of_conduction_states_at_300_K_per_cm3": 1.4e+19, "conduction_bottom_at": "zone-boundary point k = (0.5, 0, 0)", "distance_to_the_next_conduction_band_eV": 0.0, "hole_mass_mₑ": 0.66, "hole_masses_by_direction_mₑ": {"along c": 0.33, "along a": 0.87, "along b": 3.1}, "hole_density_of_states_mass_mₑ": 1.3, "effective_density_of_valence_states_at_300_K_per_cm3": 3.6e+19, "valence_top_at": "Γ", "distance_to_the_next_valence_band_eV": 0.49}, "structure": {"cell": {"a": 6.298, "b": 3.62, "c": 16.485}, "sites": [["Mg", "4c", 0.2205, 0.25, 0.1681], ["Sn", "4c", 0.2677, 0.25, 0.5037], ["Sn", "4c", 0.3571, 0.25, 0.8326], ["O", "4c", 0.0409, 0.25, 0.2675], ["O", "4c", 0.088, 0.25, 0.0513], ["O", "4c", 0.1771, 0.25, 0.6346]], "relaxed_in": "r²SCAN", "starting_structure": "a calculated one from the Open Quantum Materials Database"}, "ground_state": {"method": "r²SCAN", "program": "dft", "energy_above_hull_meV_per_atom": 101, "magnetic_order": "none"}, "notes_on_the_results": {"notes": ["Two bands meet at the conduction bottom."]}, "run_times": {"this_property": ["r²SCAN single point with band energies, 6 runs (24 atoms, 30 k-points): from 10 s (bands at 36 k-points) to 40 s (bands at 320 k-points) on 16 vCPUs (AMD EPYC), summing to 3.0 min.", "r²SCAN single point with band energies (24 atoms, 30 k-points, bands at 1 k-point): 14 s on 4 vCPUs (AMD EPYC).", "BoltzTraP2, band interpolation and Boltzmann transport (24 atoms, 6 bands, 677 irreducible k-points): 12 s on 4 vCPUs (Intel Xeon).", "Together these used 50 vCPU-minutes."]}}